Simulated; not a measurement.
{"formula": "La3Ag2Au4", "space_group": "C2/m", "property": "Bader charges", "method": {"name": "r²SCAN, with Bader's analysis of the density", "program": "our DFT code", "known_error": "In our tests on over 100 crystals, our DFT code's and VASP's mean charges of an element differed by 0.01 e in the median, and by about 0.3 e at most, in perchlorates, where our DFT code's match a calculation with all the electrons."}, "notes": ["A Bader charge is not an oxidation state: in a salt it's usually smaller, and in an alloy it also counts how the atoms share the space.", "Our own script averages the atoms' charges, and gives any maximum of the density on a bond between two like atoms of a non-metal or metalloid to those atoms.", "Electrons between the atoms, as in an electride, count as an atom's unless the density has a maximum there.", "The values leave out spin–orbit coupling."], "structure": {"cell": {"a": 11.184, "b": 4.724, "c": 9.091, "beta": 114.14}, "sites": [["La", "2a", 0, 0, 0], ["La", "4i", 0.3401, 0, 0.3244], ["Ag", "4i", 0.3763, 0, 0.7103], ["Au", "4i", 0.0643, 0, 0.3958], ["Au", "4i", 0.2808, 0, 0.9424]], "relaxed_in": "r²SCAN", "starting_structure": "a calculated one from the Alexandria database"}, "values": {"mean_charges_e": {"La": 1.61, "Ag": -0.45, "Au": -0.98}, "mean_basin_volumes_Å3": {"La": 22.2, "Ag": 22.5, "Au": 26.9}}, "ground_state": {"method": "r²SCAN", "program": "our DFT code", "energy_above_hull_meV_per_atom": 8, "magnetic_order": "none"}, "run_times": {"this_property": ["Our DFT code, r²SCAN single point with Bader charges (9 atoms, 432 k-points): 13 s on 16 vCPUs (AMD EPYC)."]}}